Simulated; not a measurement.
{"property": "capture of carriers at a defect's level", "host": "wurtzite AlN", "formula": "AlN", "space_group": "P6_3mc", "defect": "Tc on a site of Al", "symbol": "Tc_Al", "level": "(0/-1)", "method": "Every value is calculated by DFT, and not measured, in our plane-wave PAW DFT code. Each is under its method's name: the screened hybrid HSE06; DD-r²SCAN, which is r²SCAN with a share of 1/ε∞ = 0.236 of unscreened exact exchange; the middle-range hybrid HISS; or plain r²SCAN, whose gap is too narrow. The cell has 160 sites, on r²SCAN's lattice, with one mean-value k-point and smooth cutoffs centred on 480 eV (HSE06 and HISS) and 510 eV (DD-r²SCAN and r²SCAN). Each charge's start came from a search of many sites, shapes and spins in r²SCAN and HSE06. HSE06 relaxed those starts. To find two states that a downhill path joins, one charge's structure is then given the other charge and relaxed. Each method relaxed both states at those spins, and followed each along the line through the minima, with closed shells kept unpolarised. Lower electronic states were searched for at both minima's structures, and not at the other points. The points take a looser SCF tolerance than the default, which moved a test's energy by under 0.2 meV. Where the carrier leaves its orbital on the defect, the difference of the two curves is extended as a straight line. Levels have Kumagai and Oba's correction (Phys. Rev. B 89, 195205), and count from that method's own band edges. The ions beyond the cell are added, as a second vibration that a point charge displaces, to the relaxation energies, Huang–Rhys factors, light, barriers and cross-sections. Cross-sections follow Alkauskas, Yan and Van de Walle (Phys. Rev. B 90, 075202), on each method's anharmonic curves. All take HSE06's electron–phonon coupling with the bands within 26 meV of the edge, uncorrected for the cell's charge, and a point charge's Sommerfeld factor at HSE06's harmonic mean mass. That analysis is by our own code. There is no spin–orbit coupling, dispersion term, vibrational entropy or narrowing of the gap by vibrations.", "lab_check": {"result": "This kind missed most of the marks that were set before it was compared with measurements. Only its levels passed. The figures are HSE06's, mostly for Si, Ge and GaN, and no gate oxide or silicon nitride was checked.", "levels": "Passed in HSE06 and DD-r²SCAN, and missed in the other two. 55 of 57 were found, and missed by 0.13 eV on average (10% of the gap), and by up to 0.67. DD-r²SCAN's missed by 0.13, HISS's by 0.18 and r²SCAN's by 0.28. Differences within a host missed by 0.14 eV, which is 90% of their mean size, though those over 0.2 eV had the right sign in 93% of pairs. The only three in oxides (Ga₂O₃ and ZnO) were all about 0.4 eV too shallow (34 to 71% of their depth). HSE06's gaps of GaN and AlN are 8% too narrow, and the other hybrids' 5 to 16% too wide. Oxides' gaps may be further off.", "relaxation_energies": "Missed. 20 were too large by 0.17 eV on average (53% of the measured mean), as an offset and not a factor, and the other hybrids' were larger still. In GaN about 0.07 eV of that comes from how the measured ones are defined. Changes within a host were good to 28%, and those over 0.1 eV had the right sign in 96% of pairs. Ten phonon energies were 37% too low, largely as they leave out the ions beyond the cell.", "light": "Missed. All 16 energies were too low, by 0.45 eV on average (17%; DD-r²SCAN's missed by 12% and HISS's by 11%) and by up to 1.3 in ZnO, though changes over 0.2 eV within a host all had the right sign. Ten widths in GaN were within 11% on average, but their order was unreliable.", "cross_sections": "Missed badly. 30 of 44 got a value. The 16 that release under three times their relaxation energy were off by a median factor of 10, and by up to 10⁵. The other 14 were off by a median factor of about 6,000, and by up to 10¹⁰ or more, nearly all too low, as were all 7 at attractive centres.", "barriers": "Missed. The cross-sections' own had a value for only 11, which missed by 0.02 eV on average, or as much as their size. Of the 16 classical barriers on the curves, 8 were under 0.1 eV, and the rest were 0.12 to 2.3 eV. So a high barrier or a small cross-section here doesn't show that the real capture is slow."}, "known_error": "A random sample, of 69 levels of 25 defects, was repeated in HSE06 in a cell about twice as large, at one k-point. In gaps over 2 eV the levels moved by 0.3% of the gap on average, the relaxation energies by 1.5% of their mean and the barriers by 5% of theirs. In narrower gaps those were 1.3%, 7% and 27%, the last mostly in a few cases. Cross-sections typically moved under twofold, but at worst by over 10⁵ (in Ge). By the later, fuller set of those repeats, about one in nine distances between the minima, and one in seven Huang–Rhys factors, moved by 10% or more. Searching 26 crossings in all coordinates changed their barriers by about 20% of their mean, and lowered 5 by over 0.1 eV. In a small cell, VASP's HSE06 repeated 172 sums of the two relaxation energies to 0.3% of their mean in the wider gaps, and to 0.5% in the narrower. In one more it ended in another electronic state, and was 55% higher. A barrier that rests on an extended curve is rough. Searching 47 defects again, with three times the random moves, found a state that was over 0.1 eV lower at 5 of their 154 stable charges (3%), all in oxides.", "definitions": "Q is the mass-weighted distance along the straight line from the higher charge's minimum (x = 0) to the lower's (x = 1). A charge's relaxation energy is its energy at the other's structure above its own minimum. Its phonon energy is from the cell's curvature along Q about that minimum, and its Huang–Rhys factor counts the phonons in its relaxation. A barrier on the curves is the least classical energy at which the two states meet, with the carrier at its band's edge. Tunnelling or a crossing off the line can make a real activation energy far lower, and a repulsive centre's field adds to it. Marcus's is (released − λ)²/4λ, for the mean relaxation energy λ, where the two are within twofold. A capture is inverted if it releases more than the final charge's relaxation energy. Light's energies are vertical ones, between the level and that band's edge. They're given where they lie in the gap and both charges keep the carrier on the defect, and don't show that it glows. A width is at half height, for a Gaussian. It takes one vibration along the line for all those in the cell, and so is narrower than they would give wherever soft and stiff ones both take part. A cross-section is for direct capture by many phonons alone, into one final structure, and is the coefficient over √(3kT/m), with the density-of-states mass. It leaves out capture through excited or hydrogen-like states, other vibrations, Auger capture and light, so a real one can be far larger. The carrier is taken to be in its band, though many oxides trap holes by themselves. A host's atom between the sites, with an empty site beside it, has sometimes just swung aside by about 1 Å, with its bonds whole. A small v is a vacancy.", "notes_with_values_in_HSE06_unless_they_name_another_method": ["Some of these results are doubtful; see the notes after them."], "band_gap_eV": {"HSE06": 5.59, "DD-r²SCAN": 6.65, "HISS": 6.62, "r²SCAN": 4.91}, "level_above_valence_band_eV": {"HSE06": 4.31, "DD-r²SCAN": 4.71, "HISS": 4.72, "r²SCAN": 3.77}, "distance_between_the_minima_u½Å": {"HSE06": 1.25, "DD-r²SCAN": 1.02, "HISS": 1.13, "r²SCAN": 1.12}, "longest_move_of_an_atom_Å": {"HSE06": 0.15, "DD-r²SCAN": 0.14, "HISS": 0.15, "r²SCAN": 0.14}, "part_of_each_relaxation_energy_from_ions_beyond_the_cell_eV": 0.2, "states": [{"charge": 0, "net_spin_μB": 0, "structure_in_HSE06": "One Tc lies 0.33 Å from a 4-fold site of Al, with 4 N at 1.99 to 2.19 Å.", "relaxation_energy_eV": {"HSE06": 0.79, "DD-r²SCAN": 0.85, "HISS": 0.86, "r²SCAN": 0.75}, "phonon_energy_meV": {"HSE06": 57, "DD-r²SCAN": 75, "HISS": 68, "r²SCAN": 62}, "Huang_Rhys_factor": {"HSE06": 12.0, "DD-r²SCAN": 10.0, "HISS": 12.0, "r²SCAN": 11.0}}, {"charge": -1, "net_spin_μB": 1, "structure_in_HSE06": "One Tc lies 0.38 Å from a 4-fold site of Al, with 5 N at 2.06 to 2.60 Å.", "relaxation_energy_eV": {"HSE06": 0.74, "DD-r²SCAN": 0.82, "HISS": 0.83, "r²SCAN": 0.71}, "phonon_energy_meV": {"HSE06": 53, "DD-r²SCAN": 69, "HISS": 63, "r²SCAN": 58}, "Huang_Rhys_factor": {"HSE06": 12.0, "DD-r²SCAN": 11.0, "HISS": 12.0, "r²SCAN": 11.0}}], "electron_capture": {"reaction": "Tc_Al(0) + e⁻ → Tc_Al(-1)", "centre": "neutral", "energy_released_eV": {"HSE06": 1.28, "DD-r²SCAN": 1.94, "HISS": 1.89, "r²SCAN": 1.14}, "barrier_rests_on_an_extended_curve_in": "HSE06, DD-r²SCAN and HISS", "barrier_on_the_curves_eV": {"r²SCAN": 0.07}, "Marcus's_barrier_eV": {"HSE06": 0.09, "DD-r²SCAN": 0.37, "HISS": 0.33, "r²SCAN": 0.06}, "emitted_light_eV": {"HSE06": 0.54, "DD-r²SCAN": 1.12, "HISS": 1.07, "r²SCAN": 0.43}, "its_width_at_0_K_eV": {"DD-r²SCAN": 0.6, "HISS": 0.58}, "absorbed_light_that_frees_the_carrier_eV": {"HSE06": 2.07, "DD-r²SCAN": 2.79, "HISS": 2.76, "r²SCAN": 1.88}, "direct_multiphonon_cross_section_at_300_K_cm²": {"HSE06": 9.4e-18, "DD-r²SCAN": 9.3e-20, "HISS": 1.6e-19, "r²SCAN": 1.6e-17}, "its_range_among_the_hybrids_in_decades": 2.0, "in_HSE06": {"coupling_eV_per_u½Å": 0.0057, "coupling_taken_at": "Tc_Al(-1)", "Sommerfeld_factor_at_300_K": 1.0, "coefficient_at_300_K_cm³_per_s": 2e-10, "cross_section_cm²": {"150 K": 1.1e-17, "450 K": 1e-17}, "its_activation_energy_near_300_K_eV": 0.0}}, "hole_capture": {"reaction": "Tc_Al(-1) + h⁺ → Tc_Al(0)", "centre": "attractive", "energy_released_eV": {"HSE06": 4.31, "DD-r²SCAN": 4.71, "HISS": 4.72, "r²SCAN": 3.77}, "barrier_on_the_curves_eV": {"HSE06": "over 2.5", "DD-r²SCAN": "over 2.5", "HISS": "over 2.5", "r²SCAN": "over 2.5"}, "Marcus's_barrier_eV": {"HSE06": "over 2.5", "DD-r²SCAN": "over 2.5", "HISS": "over 2.5", "r²SCAN": "over 2.5"}, "emitted_light_eV": {"HSE06": 3.52, "DD-r²SCAN": 3.86, "HISS": 3.86, "r²SCAN": 3.02}, "its_width_at_0_K_eV": {"HSE06": 0.55, "DD-r²SCAN": 0.61, "HISS": 0.6, "r²SCAN": 0.55}, "absorbed_light_that_frees_the_carrier_eV": {"HSE06": 5.05, "DD-r²SCAN": 5.52, "HISS": 5.55, "r²SCAN": 4.48}, "doubts_on_the_cross_section": "In HSE06 the capture releases over three times its relaxation energy, where one vibration gives far too little, and other routes usually take over. An attractive centre often captures much faster through its hydrogen-like states.", "direct_multiphonon_cross_section_at_300_K_cm²": {"HSE06": "under 1e-24", "DD-r²SCAN": "under 1e-24", "HISS": "under 1e-24", "r²SCAN": "under 1e-24"}, "in_HSE06": {"coupling_eV_per_u½Å": 0.0023, "coupling_taken_at": "Tc_Al(0)", "Sommerfeld_factor_at_300_K": 16.0}}, "agreement_between_methods": {"the_level_lies": {"in the gap's upper half": "HSE06, DD-r²SCAN, HISS and r²SCAN"}, "the_lower_barrier_on_the_curves_is": {"the electron's": "HSE06, DD-r²SCAN, HISS and r²SCAN"}, "the_electron's_capture_is": {"inverted": "HSE06, DD-r²SCAN, HISS and r²SCAN"}, "the_hole's_capture_is": {"inverted": "HSE06, DD-r²SCAN, HISS and r²SCAN"}, "range_of_λ_among_the_hybrids_as_percent_of_its_mean": 10}, "atoms_in_HSE06": {"orbital_that_takes_the_carrier": "By Löwdin's projections at x = 0.5 and one k-point, which can make like atoms differ, it has 61% on Tc1 (mostly d), 9% on N3 (mostly p), 6% on N1 (mostly p) and 6% on N2 (mostly p), and 1% on the half of the atoms that is furthest from the defect.", "bonds_and_near_distances_that_change_most_Å_from_0_to_-1": ["N1–Tc1 1.986 → 2.092", "N2–Tc1 1.986 → 2.091", "N3–Tc1 1.989 → 2.061", "N4–Tc1 2.195 → 2.258", "Al2–N1 1.872 → 1.817", "Al1–N2 1.872 → 1.818"], "columns": "atom | place at x = 0, in Å from the defect's middle | move to x = 1, in Å | moments at x = 0 and 1, in μB | Bader charges likewise", "nearest_atoms": ["Tc1 | 0.00 0.00 0.00 | 0.00 0.07 -0.04 | 0.00 0.70 | 1.25 0.93", "N1 | 1.70 -0.98 -0.29 | 0.05 -0.07 0.00 | 0.00 0.05 | -2.17 -2.27", "N2 | -1.70 -0.98 -0.29 | -0.05 -0.06 0.00 | 0.00 0.05 | -2.17 -2.27", "N3 | 0.00 1.97 -0.29 | 0.00 0.15 -0.01 | 0.00 0.01 | -2.17 -2.29", "N4 | 0.00 0.00 2.19 | 0.00 0.01 0.02 | 0.00 0.01 | -2.24 -2.29", "Al1 | -1.58 -2.74 0.35 | 0.01 0.00 -0.01 | 0.00 0.02 | 2.48 2.48", "Al2 | 1.58 -2.74 0.35 | -0.01 -0.01 -0.01 | 0.00 0.02 | 2.48 2.48"]}, "curves_in_HSE06": {"columns": "x | Q in u½Å | the cell's energy in eV above its own minimum, of Tc_Al(0) | of Tc_Al(-1). Brackets mark a point that the curve leaves out, as one charge's electrons are changing their state there or before it, and a dash one that wasn't obtained.", "points": ["-2.00 | -2.49 | 2.601 | –", "-1.47 | -1.84 | 1.404 | –", "-0.97 | -1.22 | 0.606 | –", "-0.48 | -0.60 | 0.145 | (1.164)", "0.00 | 0.00 | 0.000 | 0.540", "0.25 | 0.31 | 0.038 | 0.303", "0.50 | 0.62 | 0.150 | 0.135", "0.75 | 0.94 | 0.334 | 0.033", "1.00 | 1.25 | 0.587 | 0.000", "1.51 | 1.89 | 1.304 | 0.138", "2.07 | 2.58 | 2.370 | 0.594", "2.65 | 3.31 | 3.762 | 1.391", "3.28 | 4.09 | 5.534 | 2.587"]}, "host_crystal": {"primitive_cell_Å": ["3.1071 0.0000 0.0000", "-1.5536 2.6908 0.0000", "0.0000 0.0000 4.9789"], "supercell_matrix": [[-4, 0, 0], [1, -2, 2], [2, 5, 0]], "nearest_image_Å": 12.4, "means_over_directions_in_r²SCAN": {"optical_permittivity": 4.24, "static_permittivity": 8.23, "mean_longitudinal_optical_phonon_meV": 113}, "masses_of_one_band_and_valley_in_HSE06": {"electron": {"density_of_states": 0.3, "harmonic_mean": 0.3}, "hole": {"density_of_states": 1.6, "harmonic_mean": 0.64}}}, "notes_on_the_results": {"notes_with_values_in_HSE06_unless_they_name_another_method": ["At the other charge's structure Tc_Al(0) has a lower electronic state than the one whose values are given: by 0.09 eV in DD-r²SCAN (net spin 0 μB).", "This Tc_Al(-1) lies 0.49 eV above the lowest that was found at that charge, which has a net spin of 5 μB against this one's 1. The level between the two charges' lowest states is at 3.82 eV from the valence band's edge.", "At its own structure Tc_Al(-1) has a lower electronic state than the one whose values are given: by 0.10 eV in DD-r²SCAN (net spin 5 μB).", "One carrier changes the net spin by only 1 μB, so no single capture joins the two charges' lowest states."]}, "run_times": ["HSE06 relaxation and search for lower electronic states in our DFT code, 4 runs (160 atoms): 24 to 54 s each on one H100.", "HSE06 in our DFT code: both charges' relaxations, the points of both curves, and the searches for lower electronic states (160 atoms): 254 s on one H100.", "HSE06 relaxation of the perfect supercell, and band edges in the primitive cell, in our DFT code (160 atoms): 16 s on one H200.", "HSE06 electron–phonon couplings with the band edges in our DFT code (160 atoms): 102 s on one H100.", "DD-r²SCAN in our DFT code: both charges' relaxations, the points of both curves, and the searches for lower electronic states (160 atoms): 368 s on one H100.", "DD-r²SCAN relaxation of the perfect supercell, and band edges in the primitive cell, in our DFT code (160 atoms): 17 s on one H200.", "HISS in our DFT code: both charges' relaxations, the points of both curves, and the searches for lower electronic states (160 atoms): 322 s on one H100.", "HISS relaxation of the perfect supercell, and band edges in the primitive cell, in our DFT code (160 atoms): 34 s on one H200.", "r²SCAN in our DFT code: both charges' relaxations, the points of both curves, and the searches for lower electronic states (160 atoms): 1,657 s on 32 vCPUs (Intel Xeon).", "r²SCAN relaxation of the perfect supercell, and band edges in the primitive cell, in our DFT code (160 atoms): 12 s on one H200."]}